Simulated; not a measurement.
{"step": "Rh(PF3)4* → Rh(PF3)3* + PF3*", "face": "Rh(111)", "about": "Part of a network of reactions for the thermal atomic layer deposition of Rh on itself. The slab was cut from the crystal at rev-vdW-DF2's lattice (a = 3.811 Å), and is 6.6 Å thick, with its lowest 50% of atoms held. In rev-vdW-DF2's tests of this slab with Cl, CO and an adatom, a finer k-mesh than the energies' moved an energy of adsorption by up to 0.01 eV (0.6%), a wider cell (where the site was the same) by 0.04 eV (2.1%), and more held layers by 0.06 eV (3.0%), where the percentages are of those energies' mean size. The clean slab has no moment in rev-vdW-DF2, but r²SCAN+rVV10 has a magnetic state that is 3 meV an atom lower, which isn't used.", "method": "Plane-wave PAW DFT in our DFT code. rev-vdW-DF2 made the structures and vibrations, from starts that learned potentials proposed, and r²SCAN+rVV10, optB88-vdW and RPBE are single points on those structures. optB88-vdW is close kin to rev-vdW-DF2, so their agreement shows little, and RPBE has no dispersion, so it binds large fragments too weakly. A star marks what is adsorbed. Each fragment is alone in its cell on a clean face, where a film that grows is crowded and rough. Energies are electronic, with no zero-point energy unless they say so. The slab is Rh100, with its lowest 50 atoms held, in a cell of 1.57 nm² by 25 Å, with a dipole correction. Its k-mesh is 2×2 shifted for structures and 3×3 for energies, which are extrapolated from a Gaussian smearing of 0.2 eV. Each energy had a search for lower electronic states. rev-vdW-DF2's also tested for a magnet, and the other methods have spin only where it found one. Wavenumbers are with the slab held still, so by the reduced mass the stretch of a bond to one of its atoms is too low, by up to about half where that atom is much the lighter. Reactants and products are each at their lowest found, and apart, from runs that aren't among those timed here. Atoms count as bonded within 1.22 times the sum of their covalent radii plus 0.1 Å, and hollows of different stacking aren't told apart.", "search": "The learned potential PET-MAD began 18 scans and 40 guesses with the bonds half made, and refined the lowest, which it also tried at 24 other places. Another learned potential climbed from 32 copies of the lowest tops. DFT tried 2 of the lowest paths, and a lower one may exist. Moves between sites and conformers are taken to be faster than the step. One calculator jumped between all these structures, which is the likely cause of any warning on its trajectory's energy.", "known_errors": ["Against 15 barriers of small molecules on Ru, Rh, Ir and NiAl, derived from measurements (three are those of functionals that match molecular beams, one of them RPBE), the mean absolute error was 0.41 eV (46% of the mean size) in rev-vdW-DF2, 0.50 (55%) in r²SCAN+rVV10, 0.35 (39%) in optB88-vdW and 0.16 (18%) in RPBE. On average rev-vdW-DF2 put the 7 from the gas 0.56 eV (77%) too low, the 5 splittings on the surface 0.29 eV (31%) too low and the 3 recombinations 0.28 eV (22%) too high. In rev-vdW-DF2, 29 differences between them of over 0.2 eV (0.87 on average) were 58% off, and 86% had the right sign. So rev-vdW-DF2 missed our pass mark (0.2 eV and 25%, with differences under 50% off and 85% right in sign). RPBE met it. Trends between faces are barely tested. No measured case had a halogen, a precursor or a large ligand, or was on Mo or a silicide.", "In all 26 whole reactions that were checked against tabulated enthalpies (of metal halides, carbonyls and RuO₄), all four methods put the way from the gaseous precursor to the film too far uphill, by a mean 1.6 to 1.9 eV a molecule (47% to 57% of the mean size). Their spread doesn't show this error, and how it's shared among the steps is unknown.", "A random 162 steps were searched again on PET-MAD alone, about three times as hard and from another seed. In rev-vdW-DF2 its top was over 0.1 eV lower (about 14% of a typical barrier) in 24, and that much higher in 11. Only 10 of the lower ones were converged saddles that lead to the products, and those were at most 0.5 eV lower.", "As a test of the program alone, VASP made r²SCAN+rVV10 single points on the same structures for 1099 steps of smaller fragments without spin. Its barriers differed from our DFT code's by a mean 0.004 eV (0.6% of their mean size), and by at most 0.03."], "outcome": "The top is a saddle that was converged on DFT's forces, with a negative curvature along its mode. DFT relaxations from its two sides gave the structures before and after it. Those could stop at 0.05 eV/Å, so either may be a shelf and no true minimum.", "top_above_the_reactants_eV": {"rev-vdW-DF2": 0.1, "r²SCAN+rVV10": 0.13, "optB88-vdW": 0.1, "RPBE": 0.06, "range": "0.07 eV, of values near zero (0.03 eV without RPBE)"}, "reaction_energy_eV": {"rev-vdW-DF2": -1.59, "r²SCAN+rVV10": -1.52, "optB88-vdW": -1.65, "RPBE": -2.0, "range": "0.48 eV, 28% of their mean size (0.13 eV without RPBE)", "signs": "agree"}, "rates": {"about": "By transition-state theory, at kT/h over the highest in free energy of the top and the two sides, with no tunnelling, diffusion or count of equivalent paths. Where two fragments meet, a constant is per site, and is to be multiplied by both coverages. The adsorbate's atoms vibrate harmonically on a rigid slab, with imaginary modes and those under 50 cm⁻¹ raised to that, which understates the entropy of what is loosely bound.", "°C": [200, 300, 400], "forward": {"rev-vdW-DF2_zero_point_change_to_the_top_eV": -0.01, "rev-vdW-DF2_prefactor_over_the_top_at_300_°C_per_s": "3.9e+12", "log10_rate_constant_per_s": {"rev-vdW-DF2": [11.6, 11.8, 11.9], "r²SCAN+rVV10": [11.3, 11.5, 11.7], "optB88-vdW": [11.6, 11.8, 11.9], "RPBE": [12.0, 12.1, 12.2], "range": [0.7, 0.6, 0.5], "range_without_RPBE": [0.3, 0.3, 0.2]}}, "backward": {"rev-vdW-DF2_zero_point_change_to_the_top_eV": -0.02, "rev-vdW-DF2_prefactor_over_the_top_at_300_°C_per_s": "2.1e+11", "log10_rate_constant_per_s": {"rev-vdW-DF2": [-6.4, -3.3, -1.1], "r²SCAN+rVV10": [-6.0, -3.0, -0.8], "optB88-vdW": [-7.0, -3.8, -1.5], "RPBE": [-10.4, -6.6, -3.9], "range": [4.4, 3.6, 3.1], "range_without_RPBE": [1.0, 0.8, 0.7]}}}, "in_rev-vdW-DF2": {"apart": {"Rh(PF3)4*": "Rh to 3 Rh; P to 1 Rh (×3); F to 1 Rh (×3)", "Rh(PF3)3*": "Rh to 3 Rh; P to 1 Rh (×2)", "PF3*": "P to 1 Rh"}, "along_the_path": {"before": {"eV_against_the_top_on_the_structures_mesh": -0.09, "parting_Rh1–P11_Å": 2.37, "bonded": "Rh to 3 Rh; P to 1 Rh (×3); F to 1 Rh (×3)"}, "top": {"eV_against_the_top_on_the_structures_mesh": 0.0, "parting_Rh1–P11_Å": 2.72, "bonded": "Rh to 3 Rh; P to 1 Rh (×2); F to 1 Rh (×2); P to 2 Rh"}, "after": {"eV_against_the_top_on_the_structures_mesh": -1.08, "parting_Rh1–P11_Å": 4.15, "bonded": "Rh to 3 Rh; P to 1 Rh (×3); F to 1 Rh (×2)"}}, "at_the_top": {"bonds_to_the_slab_Å": {"Rh1–Rh(s)": [2.76, 2.78, 2.79], "P3–Rh(s)": [2.28], "F5–Rh(s)": [2.32], "F6–Rh(s)": [2.25], "P7–Rh(s)": [2.29], "P11–Rh(s)": [2.23, 2.83]}, "own_bonds_Å": {"Rh1–P3": 2.32, "F2–P3": 1.59, "P3–F4": 1.6, "P3–F5": 1.71, "Rh1–P7": 2.31, "F6–P7": 1.72, "P7–F8": 1.6, "P7–F9": 1.59, "Rh1–P11": 2.72, "F10–P11": 1.59, "P11–F12": 1.59, "P11–F13": 1.62, "Rh1–P15": 2.21, "F14–P15": 1.57, "P15–F16": 1.57, "P15–F17": 1.57}, "bader_charge_e": -0.37, "bader_charges_e": {"Rh1": -0.1, "F2": -0.79, "P3": 2.2, "F4": -0.79, "F5": -0.76, "F6": -0.75, "P7": 2.18, "F8": -0.79, "F9": -0.79, "F10": -0.8, "P11": 2.28, "F12": -0.79, "F13": -0.8, "F14": -0.78, "P15": 2.46, "F16": -0.78, "F17": -0.78}, "work_function_eV": {"clean": 5.42, "with_it": 5.89}, "d_band_centre_of_the_bonded_atoms_when_clean_eV": -1.77, "largest_move_of_a_slab_atom_Å": 0.3, "wavenumbers_cm-1": "98i 30 35 43 46 47 62 84 86 93 97 102 104 140 152 156 164 167 179 181 187 195 202 208 242 247 252 287 316 323 355 358 375 390 392 477 483 488 494 498 509 677 741 746 760 789 794 805 839 847 848", "structure_Å": "Rh1 0.00 0.00 2.49; F2 -2.76 0.69 3.47; P3 -1.84 1.41 2.39; F4 -1.10 2.57 3.22; F5 -3.12 2.54 2.18; F6 -0.95 -3.90 2.18; P7 -0.55 -2.24 2.38; F8 0.49 -2.73 3.49; F9 -1.94 -2.11 3.15; F10 2.88 -0.07 3.12; P11 2.44 1.17 2.23; F12 1.80 2.15 3.31; F13 3.89 1.88 2.41; F14 1.35 -0.59 5.42; P15 0.07 -0.01 4.70; F16 -1.01 -0.83 5.50; F17 -0.04 1.34 5.50; Rh(s) -0.05 -1.63 0.24; Rh(s) -1.42 0.84 0.23; Rh(s) 1.42 0.83 0.28; Rh(s) -2.73 3.16 -0.03; Rh(s) -1.39 -3.93 -0.03; Rh(s) 4.08 0.75 -0.03"}}, "notes": ["Whatever has over nine atoms other than H is in a wider cell than the rest. Each energy is taken against its own cell's clean slab."], "doubts": ["Some of these results are doubtful; see the notes after them."], "notes_on_the_results": {"doubts": ["Rh(PF3)3* is 0.13 eV higher in rev-vdW-DF2 in the lowest pose found with no bond past the usual limit."]}, "run_times": ["a search for a fragment's poses with the learned potential PET-MAD (117 atoms): 2,477 s on 16 vCPUs (AMD EPYC).", "a search for a step's saddles with the learned potential PET-MAD (117 atoms): 2,147 s on 16 vCPUs (AMD EPYC).", "rev-vdW-DF2 search for a saddle and its ends in our DFT code, with the learned potential PET-MAD choosing the steps (117 atoms): 3,475 s on 16 vCPUs (AMD EPYC).", "rev-vdW-DF2 relaxation of a slab in our DFT code (100 atoms): 59 s on 16 vCPUs (AMD EPYC).", "rev-vdW-DF2 single point on a slab in our DFT code, with a search for lower electronic states, 3 runs (100 to 117 atoms): 37 to 1,540 s each on 16 vCPUs (AMD EPYC).", "r²SCAN+rVV10 single point on a slab in our DFT code, with a search for lower electronic states, 2 runs (100 to 117 atoms): 352 to 581 s each on 16 vCPUs (AMD EPYC).", "optB88-vdW single point on a slab in our DFT code, with a search for lower electronic states, 2 runs (100 to 117 atoms): 75 to 208 s each on 16 vCPUs (AMD EPYC).", "RPBE single point on a slab in our DFT code, with a search for lower electronic states, 2 runs (100 to 117 atoms): 57 to 168 s each on 16 vCPUs (AMD EPYC).", "searches for saddles and their ends with a learned potential, and not DFT (117 atoms): 50 s on one shared H100.", "rev-vdW-DF2 force constants of an adsorbate by finite differences in our DFT code, 3 runs (117 atoms): 1,682 to 1,903 s each on 16 vCPUs (AMD EPYC)."]}